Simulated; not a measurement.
{"formula": "Cu2CdGeS4", "space_group": "I-42m", "property": "surface energy and band edges", "of": {"face": "(0 0 1)", "termination": "half a plane of Cu, with 2 S at 1.22 Å beneath it as cut"}, "method": {"name": "r²SCAN on a slab, with HSE06 for the band edges that are marked so", "program": "dft", "known_error": "In our tests on ten faces, ionisation energies were on average 0.4 eV off in HSE06 and 0.8 in r²SCAN, and up to 1.1 and 1.7 too low (MgO), and seven faces' affinities 0.3 and 0.4 eV off on average, and up to 0.9 and 1.2; the surface energy is untested."}, "notes": ["The cut leaves half of one plane on each side, and a face that ends in a whole plane can have very different values.", "The cut breaks 13.2 Cu–S (2.30 Å) bonds per nm², for the two new faces together.", "The slab is bare and stoichiometric. A learned potential (PET-OMat) chose its cut and starting positions, from which r²SCAN relaxed it, with its middle held. A reconstruction may have been missed.", "The remaining notes are on the crystal's structure and ground state.", "r²SCAN puts Cu's and Ag's filled d levels too high, so such a compound's gap is typically 0.6 to 1.1 eV too narrow, and can close."], "caution": "Some of these results are doubtful; see the notes after them.", "structure": {"cell": {"a": 5.495, "c": 10.474}, "sites": [["Cu", "4d", 0, 0.5, 0.25], ["Cd", "2a", 0, 0, 0], ["Ge", "2b", 0, 0, 0.5], ["S", "8i", 0.2267, 0.2267, 0.3663]], "relaxed_in": "r²SCAN", "starting_structure": "a calculated one from the Alexandria database", "slab": {"atoms": 32, "thickness_A": 20.9, "surface_cell": {"a": 5.5, "b": 5.5, "gamma": 90.0}}}, "values": {"surface_energy_J_per_m2": 0.38, "ionisation_energy_eV": 4.96, "electron_affinity_eV": 4.19, "ionisation_energy_hse06_eV": 5.51, "electron_affinity_hse06_eV": 3.9, "gap_at_face_eV": 0.76, "tensile_surface_stress_averaged_over_directions_N_per_m": -0.1, "outer_atoms_move_out_from_slab_middle_A": {"Cu": -1.01}}, "ground_state": {"method": "r²SCAN", "program": "dft", "energy_above_hull_meV_per_atom": 0, "magnetic_order": "none"}, "notes_on_the_results": {"notes": ["Relaxing moves Cu atoms by up to 1.0 Å, so the values are of a face that has rearranged, and may no longer end as it was cut."]}, "run_times": {"this_property": ["The learned potential PET-OMat, first guess at the structure, which DFT may not use (8 atoms): 11 s on 4 vCPUs (AMD EPYC).", "The learned potential PET-OMat, screening and relaxations of candidate slabs, 4 runs (at most 128 atoms): from 49 s (1 face) to 4.3 min (12 faces) on 16 vCPUs (AMD EPYC), summing to 7.9 min.", "r²SCAN relaxation in a fixed cell, 6 runs (cell with vacuum): from 21 s (24 atoms, 16 k-points, 5 steps) to 73 s (48 atoms, 15 k-points, 5 steps) on 16 vCPUs, summing to 4.3 min.", "r²SCAN single point, 10 runs: from 17 s (24 atoms, 9 k-points, cell with vacuum) to 86 s (8 atoms, 1,323 k-points) on 4 vCPUs (AMD EPYC), summing to 6.6 min.", "r²SCAN single point, 14 runs: from 14 s (32 atoms, 6 k-points, cell with vacuum) to 5.2 min (96 atoms, 30 k-points, cell with vacuum) on 16 vCPUs, summing to 17 min.", "r²SCAN single point with band energies, 3 runs (cell with vacuum): from 51 s (32 atoms, 36 k-points, bands at 28 k-points) to 95 s (48 atoms, 18 k-points, bands at 22 k-points) on 16 vCPUs (AMD EPYC), summing to 3.5 min.", "r²SCAN single point with band energies, 2 runs (8 atoms, bands at 1 k-point): 7 s (5×5×5 k-mesh) and 9 s (147 k-points) on 4 vCPUs (AMD EPYC).", "HSE06 single point with band energies (8 atoms, 5×5×5 k-mesh, bands at 1 k-point): 45 s on 16 vCPUs (AMD EPYC).", "HSE06 single point, 3 runs (cell with vacuum): from 43 s (24 atoms, 9 k-points) to 59 s (32 atoms, 6 k-points) on 16 vCPUs (AMD EPYC), summing to 2.7 min.", "Together these used 10 vCPU-hours.", "These runs were for 6 cuts of its faces together."]}}